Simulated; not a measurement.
{"formula": "ZnSeO3", "space_group": "Pbca", "property": "relaxed structure and ground state", "method": {"name": "rVV10", "program": "VASP 6.6.1", "in_general": "The crystal is relaxed with density functional theory in VASP, a plane-wave PAW code, using rVV10, a nonlocal van der Waals functional, with spin. DFT starts from a learned potential's guess (PET-MAD or PET-OMat) where that lies near the starting structure, and from the starting structure too where the guess goes far. A few collinear magnetic orders are tried wherever a moment survives, and the relaxation keeps the starting symmetry unless such an order lowers it. All this is at 0 K, for perfectly ordered crystals, without zero-point energy, spin–orbit coupling or a Hubbard U. VASP gives the energies, forces and stresses, and our own optimiser moves the atoms and the cell, with the stress corrected for the finite cutoff."}, "values": {"volume_Å3_per_atom": 13.77, "density_g_per_cm3": 4.64, "formation_energy_eV_per_atom": -1.176, "band_gap_eV": 3.77, "least_direct_gap_eV": 3.82, "magnetic_order": "none"}, "structure": {"cell": {"a": 6.291, "b": 12.213, "c": 7.171}, "sites": [["Zn", "8c", 0.1381, 0.0949, 0.1063], ["Se", "8c", 0.1124, 0.1455, 0.5507], ["O", "8c", 0.0166, 0.5907, 0.1504], ["O", "8c", 0.1517, 0.5684, 0.5433], ["O", "8c", 0.2057, 0.2318, 0.959]], "relaxed_in": "rVV10", "starting_structure": "a measured one from the Crystallography Open Database", "before_relaxation": {"space_group": "Pbca", "cell": {"a": 6.225, "b": 11.976, "c": 7.188}, "sites": [["Zn", "8c", 0.1352, 0.0957, 0.1074], ["Se", "8c", 0.1118, 0.1425, 0.5445], ["O", "8c", 0.0154, 0.5932, 0.1518], ["O", "8c", 0.1602, 0.5655, 0.5311], ["O", "8c", 0.202, 0.234, 0.9657]]}}, "measured": ["Measured at an unlisted temperature: a = 6.225 Å, b = 11.976 Å and c = 7.188 Å (Bensch and Günter, Zeitschrift für Kristallographie 174, 291, 1986; COD 9017370). The relaxed volume is 2.8% larger. In the measured cell, the relaxed fractional coordinates put every atom within 0.11 Å of its measured place."], "notes_on_the_results": {"notes": ["Relaxed ZnSeO₃: space group Pbca, 40 atoms in the primitive cell, 13.77 Å³ per atom, 4.64 g/cm³", "Neighbours: Zn has 5 O at 2.00 to 2.20 Å. Se has 3 O (1 at 1.74, 1 at 1.76 and 1 at 1.78 Å) [SeO₃ trigonal pyramid]. O1 has 1 Se at 1.78 Å and 2 Zn at 2.00 and 2.20 Å. O2 has 1 Se at 1.76 Å and 2 Zn at 2.05 and 2.14 Å. O3 has 1 Se at 1.74 Å and 1 Zn at 2.02 Å (Se–O–Zn 116°). The shortest Zn–Zn distance is 3.27 Å.", "Formation energy: −1.176 eV per atom, from hcp Zn (space group P6_3/mmc), trigonal Se (space group P3_121) and O₂ molecules.", "Magnetism: no moments survive from a start with parallel spins.", "Band gap (rVV10): 3.77 eV, indirect, from a point near k = (0.22, 0, 0.33) to a point near k = (0, 0, 0.24). At their nearest, the two edges' k-points lie 0.24 Å⁻¹ apart. The least direct gap is 3.82 eV, at a point near k = (0, 0, 0.3). Here k is in the reciprocal axes of the conventional cell."]}, "run_times": {"this_calculation": ["The learned potential PET-MAD, first guess at the structure, which DFT may not use (40 atoms): 11 s on 4 vCPUs (Intel Xeon).", "VASP, rVV10 single point, 2 runs (40 atoms): 3.0 min (12 k-points, spin-polarised, light settings) and 5.2 min (48 k-points) on 32 vCPUs (AMD EPYC).", "The learned potential PET-OMat, finite-difference Hessian to precondition DFT's relaxation (40 atoms): 11 s on 4 vCPUs (AMD EPYC).", "VASP, rVV10 relaxation (40 atoms, 12 k-points, 5 steps): 8.9 min on 32 vCPUs (AMD EPYC).", "VASP, rVV10 single point with band energies (40 atoms, 18 k-points, bands at 113 k-points): 18 min on 32 vCPUs (AMD EPYC).", "Together these used 19 vCPU-hours."]}}